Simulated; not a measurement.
{"formula": "CuAlTe2", "space_group": "I-42d", "property": "the gap in a hybrid whose exact exchange follows the crystal's screening at every distance", "method": {"name": "a range-separated dielectric-dependent hybrid, starting from the crystal as relaxed in r²SCAN+rVV10", "program": "dft", "run_in": "DD-RSH-CAM with spin–orbit coupling", "in_general": "DD-RSH-CAM (Chen et al., 2018, Phys. Rev. Materials 2, 073803) has full exact exchange at short range, and at long range a share 1/ε∞, by r²SCAN. Elements beyond Ni bring spin–orbit coupling, except beside some lanthanides. Zero-point motion is omitted. On 37 semiconductors without O or Cu, at measured cells, its mean error was 0.16 eV, and plain HSE06's 0.22. Many oxides' gaps are 0.5 to 1 eV too wide. The DFT code gives the permittivity, the screening and the levels. Our own scripts fit the range, and find the band edges, taking levels between the k-mesh's points from a like hybrid of shorter range.", "caveats": ["In our tests DD-RSH-CAM gives Cu₂O its measured gap, but makes those of CuCl, CuBr and CuI 0.5 to 0.8 eV too wide."]}, "notes": ["In our tests DD-RSH-CAM gives Cu₂O its measured gap, but makes those of CuCl, CuBr and CuI 0.5 to 0.8 eV too wide."], "values": {"band_gap_by_DD-RSH-CAM_in_eV": 2.33, "excess_of_the_least_direct_gap_over_the_band_gap_by_DD-RSH-CAM_in_eV": 0.05, "electronic_permittivity_by_r²SCAN": 8.58, "inverse_range_of_the_screening_in_Å⁻¹": 1.18}, "structure": {"cell": {"a": 6.014, "c": 11.955}, "sites": [["Cu", "4a", 0, 0, 0], ["Al", "4b", 0, 0, 0.5], ["Te", "8d", 0.2408, 0.25, 0.125]], "relaxed_in": "r²SCAN+rVV10", "starting_structure": "a calculated one from the Materials Project"}, "notes_on_the_results": {"notes": ["The DFT code calculated the crystal as relaxed in r²SCAN+rVV10, with no atom moved, and made its orbitals self-consistent in the dielectric-dependent hybrid DD-RSH-CAM. Here its share of exact exchange falls from 100% at short range to 11.7% at long range, and the rest is PBE's. The share is half way down when two electrons are 0.40 Å apart.", "The share at long range is the inverse of the electronic permittivity, which by perturbation theory in r²SCAN is 8.58, the mean of the principal values 8.55, 8.59 and 8.59.", "The inverse range, μ = 1.18 Å⁻¹, is fitted to the screening, as calculated at 910 wavevectors in the random-phase approximation on r²SCAN's bands.", "Band gap in DD-RSH-CAM, with spin–orbit coupling: 2.33 eV, indirect, from Γ to a point near k = (0.06, 0, 1). The least direct gap is 2.38 eV, at Γ. Without the coupling the band gap is 2.58 eV. Here k is in the reciprocal axes of the conventional cell."]}, "run_times": {"this_calculation": ["r²SCAN DFPT permittivity and Born charges with their ground state (8 atoms, 75 k-points, 7×7×7 k-mesh for the density and further k-points of its own for the field's response): 2.1 min on 4 vCPUs (AMD EPYC).", "RPA@r²SCAN dielectric matrix at one q-point with its ground state (8 atoms, 4 k-points, 902 empty bands, 150 eV screening cutoff): 19 s on 16 vCPUs (AMD EPYC).", "DD-RSH-CAM single point (8 atoms, 75 k-points): 27 s on 16 vCPUs (AMD EPYC).", "DD-RSH-CAM's screened stand-in single point with band energies (8 atoms, 75 k-points, bands at 4 k-points): 84 s on 16 vCPUs (Intel Xeon).", "r²SCAN+SOC single point with band energies (8 atoms, 32 k-points, with a search for the band edges over many further k-points): 6 s on 16 vCPUs (AMD EPYC).", "DD-RSH-CAM+SOC single point (8 atoms, 75 k-points): 3.6 min on 16 vCPUs (AMD EPYC).", "DD-RSH-CAM's screened stand-in+SOC single point with band energies (8 atoms, 75 k-points, bands at 1 k-point): 3.2 min on 32 vCPUs (Intel Xeon).", "Together these used 3.4 vCPU-hours."]}}